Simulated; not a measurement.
{"formula": "Cs2Ag2TiS4", "space_group": "P4_2/mcm", "property": "effective masses", "method": {"name": "r²SCAN+rVV10 without spin–orbit coupling or phonons, as the bare bands' conductivity masses, averaged over each edge's carriers at 300 K", "program": "The DFT code and BoltzTraP2 26.3.1", "known_error": "In our tests against HSE06 with spin–orbit coupling, r²SCAN's mean masses were 8% off for the electrons of 12 semiconductors and 13% off for the holes of nine, which were mostly too light."}, "notes": ["A carrier's mass is the harmonic mean over directions.", "The distance to the next band is the least at one k-point, among the states within 0.1 eV of the edge.", "The remaining notes are on the crystal's structure and ground state.", "r²SCAN+rVV10 puts Cu's and Ag's filled d levels too high, so such a compound's gap is typically 0.6 to 1.1 eV too narrow, and can close."], "structure": {"cell": {"a": 6.005, "c": 13.597}, "sites": [["Cs", "4i", 0.2714, 0.2714, 0], ["Ag", "4e", 0, 0.5, 0.25], ["Ti", "2b", 0, 0, 0.25], ["S", "8o", 0.2158, 0.2158, 0.3513]], "relaxed_in": "r²SCAN+rVV10", "starting_structure": "a measured one from the Crystallography Open Database"}, "values": {"electron_mass_mₑ": 1.0, "electron_masses_by_direction_mₑ": {"in the ab plane": 0.95, "along c": 1.1}, "electron_density_of_states_mass_mₑ": 0.95, "effective_density_of_conduction_states_at_300_K_per_cm3": 2.3e+19, "conduction_bottom_at": "Γ", "distance_to_the_next_conduction_band_eV": 0.13, "hole_mass_mₑ": 0.71, "hole_masses_by_direction_mₑ": {"in the ab plane": 0.51, "along c": 2.9}, "hole_density_of_states_mass_mₑ": 0.83, "effective_density_of_valence_states_at_300_K_per_cm3": 1.9e+19, "valence_top_at": "M", "distance_to_the_next_valence_band_eV": 0.0}, "ground_state": {"method": "r²SCAN+rVV10", "program": "dft", "energy_above_hull_meV_per_atom": 0, "magnetic_order": "none"}, "run_times": {"this_property": ["r²SCAN+rVV10 single point with band energies, 6 runs (18 atoms, 18 k-points): from 6 s (bands at 18 k-points) to 62 s (bands at 320 k-points) on 16 vCPUs (AMD EPYC), summing to 2.4 min.", "BoltzTraP2, band interpolation and Boltzmann transport (18 atoms, 8 bands, 229 irreducible k-points): 6 s on 4 vCPUs (AMD EPYC).", "Together these used 39 vCPU-minutes."]}}